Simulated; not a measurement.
{"property": "capture of carriers at a defect's level", "host": "β-Si₃N₄", "formula": "Si3N4", "space_group": "P6_3/m", "defect": "Rh on a site of Si", "symbol": "Rh_Si", "level": "(-2/-3)", "method": "Every value is calculated by DFT, and not measured, in our plane-wave PAW DFT code. Each is under its method's name: the screened hybrid HSE06; DD-r²SCAN, which is r²SCAN with a share of 1/ε∞ = 0.248 of unscreened exact exchange; the middle-range hybrid HISS; or plain r²SCAN, whose gap is too narrow. The cell has 168 sites, on r²SCAN's lattice, with one mean-value k-point and smooth cutoffs centred on 480 eV (HSE06 and HISS) and 510 eV (DD-r²SCAN and r²SCAN). Each charge's start came from a search of many sites, shapes and spins in r²SCAN and HSE06. HSE06 relaxed those starts. To find two states that a downhill path joins, one charge's structure is then given the other charge and relaxed. Each method relaxed both states at those spins, and followed each along the line through the minima, with closed shells kept unpolarised. Lower electronic states were searched for at both minima's structures, and not at the other points. The points take a looser SCF tolerance than the default, which moved a test's energy by under 0.2 meV. Where the carrier leaves its orbital on the defect, the difference of the two curves is extended as a straight line. Levels have Kumagai and Oba's correction (Phys. Rev. B 89, 195205), and count from that method's own band edges. The ions beyond the cell are added, as a second vibration that a point charge displaces, to the relaxation energies, Huang–Rhys factors, light, barriers and cross-sections. Cross-sections follow Alkauskas, Yan and Van de Walle (Phys. Rev. B 90, 075202), on each method's anharmonic curves. All take HSE06's electron–phonon coupling with the bands within 26 meV of the edge, uncorrected for the cell's charge, and a point charge's Sommerfeld factor at HSE06's harmonic mean mass. That analysis is by our own code. There is no spin–orbit coupling, dispersion term, vibrational entropy or narrowing of the gap by vibrations.", "lab_check": {"result": "This kind missed most of the marks that were set before it was compared with measurements. Only its levels passed. The figures are HSE06's, mostly for Si, Ge and GaN, and no gate oxide or silicon nitride was checked.", "levels": "Passed in HSE06 and DD-r²SCAN, and missed in the other two. 55 of 57 were found, and missed by 0.13 eV on average (10% of the gap), and by up to 0.67. DD-r²SCAN's missed by 0.13, HISS's by 0.18 and r²SCAN's by 0.28. Differences within a host missed by 0.14 eV, which is 90% of their mean size, though those over 0.2 eV had the right sign in 93% of pairs. The only three in oxides (Ga₂O₃ and ZnO) were all about 0.4 eV too shallow (34 to 71% of their depth). HSE06's gaps of GaN and AlN are 8% too narrow, and the other hybrids' 5 to 16% too wide. Oxides' gaps may be further off.", "relaxation_energies": "Missed. 20 were too large by 0.17 eV on average (53% of the measured mean), as an offset and not a factor, and the other hybrids' were larger still. In GaN about 0.07 eV of that comes from how the measured ones are defined. Changes within a host were good to 28%, and those over 0.1 eV had the right sign in 96% of pairs. Ten phonon energies were 37% too low, largely as they leave out the ions beyond the cell.", "light": "Missed. All 16 energies were too low, by 0.45 eV on average (17%; DD-r²SCAN's missed by 12% and HISS's by 11%) and by up to 1.3 in ZnO, though changes over 0.2 eV within a host all had the right sign. Ten widths in GaN were within 11% on average, but their order was unreliable.", "cross_sections": "Missed badly. 30 of 44 got a value. The 16 that release under three times their relaxation energy were off by a median factor of 10, and by up to 10⁵. The other 14 were off by a median factor of about 6,000, and by up to 10¹⁰ or more, nearly all too low, as were all 7 at attractive centres.", "barriers": "Missed. The cross-sections' own had a value for only 11, which missed by 0.02 eV on average, or as much as their size. Of the 16 classical barriers on the curves, 8 were under 0.1 eV, and the rest were 0.12 to 2.3 eV. So a high barrier or a small cross-section here doesn't show that the real capture is slow."}, "known_error": "A random sample, of 69 levels of 25 defects, was repeated in HSE06 in a cell about twice as large, at one k-point. In gaps over 2 eV the levels moved by 0.3% of the gap on average, the relaxation energies by 1.5% of their mean and the barriers by 5% of theirs. In narrower gaps those were 1.3%, 7% and 27%, the last mostly in a few cases. Cross-sections typically moved under twofold, but at worst by over 10⁵ (in Ge). By the later, fuller set of those repeats, about one in nine distances between the minima, and one in seven Huang–Rhys factors, moved by 10% or more. Searching 26 crossings in all coordinates changed their barriers by about 20% of their mean, and lowered 5 by over 0.1 eV. In a small cell, VASP's HSE06 repeated 172 sums of the two relaxation energies to 0.3% of their mean in the wider gaps, and to 0.5% in the narrower. In one more it ended in another electronic state, and was 55% higher. A barrier that rests on an extended curve is rough. Searching 47 defects again, with three times the random moves, found a state that was over 0.1 eV lower at 5 of their 154 stable charges (3%), all in oxides.", "definitions": "Q is the mass-weighted distance along the straight line from the higher charge's minimum (x = 0) to the lower's (x = 1). A charge's relaxation energy is its energy at the other's structure above its own minimum. Its phonon energy is from the cell's curvature along Q about that minimum, and its Huang–Rhys factor counts the phonons in its relaxation. A barrier on the curves is the least classical energy at which the two states meet, with the carrier at its band's edge. Tunnelling or a crossing off the line can make a real activation energy far lower, and a repulsive centre's field adds to it. Marcus's is (released − λ)²/4λ, for the mean relaxation energy λ, where the two are within twofold. A capture is inverted if it releases more than the final charge's relaxation energy. Light's energies are vertical ones, between the level and that band's edge. They're given where they lie in the gap and both charges keep the carrier on the defect, and don't show that it glows. A width is at half height, for a Gaussian. It takes one vibration along the line for all those in the cell, and so is narrower than they would give wherever soft and stiff ones both take part. A cross-section is for direct capture by many phonons alone, into one final structure, and is the coefficient over √(3kT/m), with the density-of-states mass. It leaves out capture through excited or hydrogen-like states, other vibrations, Auger capture and light, so a real one can be far larger. The carrier is taken to be in its band, though many oxides trap holes by themselves. A host's atom between the sites, with an empty site beside it, has sometimes just swung aside by about 1 Å, with its bonds whole. A small v is a vacancy.", "notes_with_values_in_HSE06_unless_they_name_another_method": ["Some of these results are doubtful; see the notes after them."], "band_gap_eV": {"HSE06": 5.77, "DD-r²SCAN": 6.95, "HISS": 6.62, "r²SCAN": 4.99}, "level_above_valence_band_eV": {"HSE06": 4.48, "DD-r²SCAN": 5.21, "HISS": 5.27, "r²SCAN": 3.82}, "distance_between_the_minima_u½Å": {"HSE06": 8.75, "DD-r²SCAN": 8.43, "HISS": 8.2, "r²SCAN": 9.04}, "longest_move_of_an_atom_Å": {"HSE06": 1.17, "DD-r²SCAN": 1.13, "HISS": 1.1, "r²SCAN": 1.21}, "part_of_each_relaxation_energy_from_ions_beyond_the_cell_eV": 0.21, "states": [{"charge": -2, "net_spin_μB": 1, "structure_in_HSE06": "One Rh lies 0.45 Å from a 4-fold site of Si, with 4 N at 1.97 to 2.14 Å.", "relaxation_energy_eV": {"HSE06": 1.81, "DD-r²SCAN": 1.92, "HISS": 2.03, "r²SCAN": 1.69}, "phonon_energy_meV": {"HSE06": 34, "DD-r²SCAN": 33, "HISS": 34, "r²SCAN": 34}, "Huang_Rhys_factor": {"HSE06": 49.0, "DD-r²SCAN": 53.0, "HISS": 55.0, "r²SCAN": 45.0}}, {"charge": -3, "net_spin_μB": 0, "structure_in_HSE06": "One Rh lies 0.47 Å from a 4-fold site of Si, with 4 N at 2.00 to 2.26 Å and 1 Si at 2.29 Å. Of the host's other atoms, these have drawn together: N–Si from 3.11 to 1.95 Å.", "relaxation_energy_eV": {"HSE06": 1.25, "DD-r²SCAN": 1.25, "HISS": 1.15, "r²SCAN": 1.26}, "phonon_energy_meV": {"HSE06": 42, "DD-r²SCAN": 41, "HISS": 40, "r²SCAN": 42}, "Huang_Rhys_factor": {"HSE06": 27.0, "DD-r²SCAN": 27.0, "HISS": 25.0, "r²SCAN": 27.0}}], "electron_capture": {"reaction": "Rh_Si(-2) + e⁻ → Rh_Si(-3)", "centre": "repulsive", "energy_released_eV": {"HSE06": 1.29, "DD-r²SCAN": 1.74, "HISS": 1.35, "r²SCAN": 1.16}, "barrier_on_the_curves_eV": {"HSE06": 0.0, "HISS": 0.04, "r²SCAN": 0.01}, "Marcus's_barrier_eV": {"HSE06": 0.01, "DD-r²SCAN": 0.0, "HISS": 0.01, "r²SCAN": 0.02}, "emitted_light_eV": {"DD-r²SCAN": 0.49, "HISS": 0.21}, "absorbed_light_that_frees_the_carrier_eV": {"HSE06": 3.1, "DD-r²SCAN": 3.66, "HISS": 3.38, "r²SCAN": 2.85}, "no_cross_section": "No usable electron–phonon coupling was obtained."}, "hole_capture": {"reaction": "Rh_Si(-3) + h⁺ → Rh_Si(-2)", "centre": "attractive", "energy_released_eV": {"HSE06": 4.48, "DD-r²SCAN": 5.21, "HISS": 5.27, "r²SCAN": 3.82}, "barrier_rests_on_an_extended_curve_in": "DD-r²SCAN and HISS", "barrier_on_the_curves_eV": {"HSE06": "not found, as too few points count", "DD-r²SCAN": "over 2.5", "HISS": "over 2.5", "r²SCAN": "not found, as too few points count"}, "Marcus's_barrier_eV": {"HSE06": 1.42, "DD-r²SCAN": 2.07, "HISS": 2.14, "r²SCAN": 0.94}, "emitted_light_eV": {"HSE06": 2.67, "DD-r²SCAN": 3.29, "HISS": 3.25, "r²SCAN": 2.14}, "absorbed_light_that_frees_the_carrier_eV": {"HSE06": 5.72, "DD-r²SCAN": 6.46, "HISS": 6.42}, "doubts_on_the_cross_section": "An attractive centre often captures much faster through its hydrogen-like states.", "direct_multiphonon_cross_section_at_300_K_cm²": {"DD-r²SCAN": "under 1e-24", "HISS": "under 1e-24"}, "in_HSE06": {"coupling_eV_per_u½Å": 0.01, "coupling_taken_at": "Rh_Si(-2)", "Sommerfeld_factor_at_300_K": 62.0}}, "agreement_between_methods": {"the_level_lies": {"in the gap's upper half": "HSE06, DD-r²SCAN, HISS and r²SCAN"}, "the_lower_barrier_on_the_curves_is": {"the electron's": "DD-r²SCAN and HISS"}, "the_electron's_capture_is": {"inverted": "HSE06, DD-r²SCAN and HISS", "not inverted": "r²SCAN"}, "the_hole's_capture_is": {"inverted": "HSE06, DD-r²SCAN, HISS and r²SCAN"}, "range_of_λ_among_the_hybrids_as_percent_of_its_mean": 4}, "atoms_in_HSE06": {"orbital_that_takes_the_carrier": "By Löwdin's projections at x = 0.4 and one k-point, which can make like atoms differ, it has 62% on Rh1 (mostly d), 12% on N4 (mostly p) and 5% on Si1 (mostly p), and 1% on the half of the atoms that is furthest from the defect.", "bonds_and_near_distances_that_change_most_Å_from_-2_to_-3": ["N2–Si2 3.308 → 1.954", "N5–Rh1 2.576 → 3.278", "Si1–Rh1 2.759 → 2.290", "Si2–N7 1.749 → 1.943", "N2–Si1 1.655 → 1.798", "Si1–N6 1.750 → 1.873"], "columns": "atom | place at x = 0, in Å from the defect's middle | move to x = 1, in Å | moments at x = 0 and 1, in μB | Bader charges likewise", "nearest_atoms": ["Rh1 | 0.00 0.00 0.00 | -0.54 0.07 0.20 | 0.71 0.00 | 0.81 0.28", "N1 | 1.28 -1.41 -0.50 | -0.25 0.27 0.39 | 0.02 0.00 | -2.15 -2.05", "N2 | -0.77 1.08 1.51 | 1.15 0.23 0.06 | 0.01 0.00 | -2.18 -2.19", "N3 | -1.75 -1.17 -0.18 | -0.12 -0.18 -0.09 | 0.02 0.00 | -2.14 -2.18", "N4 | -0.41 1.00 -1.85 | 0.05 -0.02 -0.02 | 0.09 0.00 | -2.21 -2.28", "N5 | 2.26 1.22 -0.20 | 0.21 0.07 -0.03 | 0.01 0.00 | -2.34 -2.39", "Si1 | -0.49 -0.01 2.71 | 0.17 -0.07 -0.24 | 0.02 0.00 | 3.18 3.01", "Si2 | 2.32 2.23 1.24 | -0.20 -0.09 0.05 | 0.00 0.00 | 3.18 3.17", "N6 | -0.46 0.89 4.21 | 0.01 -0.07 -0.11 | 0.00 0.00 | -2.40 -2.37", "N7 | 3.76 3.22 1.23 | -0.04 0.02 0.02 | 0.00 0.00 | -2.39 -2.35"]}, "curves_in_HSE06": {"columns": "x | Q in u½Å | the cell's energy in eV above its own minimum, of Rh_Si(-2) | of Rh_Si(-3). Brackets mark a point that the curve leaves out, as one charge's electrons are changing their state there or before it, and a dash one that wasn't obtained.", "points": ["-0.45 | -3.91 | 2.590 | 3.795", "-0.33 | -2.88 | 1.398 | 2.627", "-0.22 | -1.91 | 0.607 | 1.814", "-0.12 | -1.02 | 0.169 | 1.319", "0.00 | 0.00 | 0.000 | 1.042", "0.10 | 0.87 | 0.108 | 1.018", "0.20 | 1.75 | 0.378 | 1.117", "0.30 | 2.62 | 0.679 | 1.230", "0.40 | 3.50 | 0.917 | 1.246", "0.50 | 4.37 | (0.959) | 1.134", "0.60 | 5.25 | (0.981) | 0.930", "0.70 | 6.12 | (0.980) | 0.674", "0.80 | 7.00 | (1.036) | 0.387", "0.90 | 7.87 | (1.221) | 0.122", "1.00 | 8.75 | (1.604) | 0.000", "1.11 | 9.74 | (2.148) | 0.235", "1.18 | 10.29 | – | 0.631", "1.25 | 10.93 | – | 1.442", "1.32 | 11.54 | – | 2.656"]}, "host_crystal": {"primitive_cell_Å": ["0.0000 0.0000 -2.9061", "3.8027 -6.5865 0.0000", "-7.6055 0.0000 0.0000"], "supercell_matrix": [[0, 2, 1], [0, 1, -1], [-4, -1, 0]], "nearest_image_Å": 13.2, "means_over_directions_in_r²SCAN": {"optical_permittivity": 4.02, "static_permittivity": 7.75, "mean_longitudinal_optical_phonon_meV": 130}, "masses_of_one_band_and_valley_in_HSE06": {"electron": {"density_of_states": 0.71, "harmonic_mean": 0.47}, "hole": {"density_of_states": 1.0, "harmonic_mean": 0.96}}}, "notes_on_the_results": {"notes_with_values_in_HSE06_unless_they_name_another_method": ["This Rh_Si(-2) lies 0.25 eV above the lowest that was found at that charge, which has a net spin of 3 μB against this one's 1. The level between the two charges' lowest states is at 4.73 eV from the valence band's edge.", "Rh_Si(-3) is never the lowest charge (a negative U), by at least 0.02 eV: -2 and -4 are equal at 4.71 eV from the valence band's edge.", "In the search for starts Rh_Si(-3) had another spin within 0.1 eV, so its spin is undecided.", "At the other charge's structure Rh_Si(-3) has a lower electronic state than the one whose values are given: by 0.22 eV in HSE06 (net spin 2 μB), 0.54 eV in DD-r²SCAN (net spin 2 μB), 0.39 eV in HISS (net spin 2 μB) and 0.28 eV in r²SCAN (net spin 2 μB).", "One carrier changes the net spin by only 1 μB, so no single capture joins the two charges' lowest states.", "In HSE06, DD-r²SCAN, HISS and r²SCAN the carrier changes its orbital on the defect between the minima. The curves keep to one orbital, so barriers beyond that change are less sure.", "In HSE06, DD-r²SCAN, HISS and r²SCAN a curve has a hump between the minima, so the straight line is a poor path, and its barriers, phonon energies and cross-sections may be far off."]}, "run_times": ["HSE06 relaxation and search for lower electronic states in our DFT code, 4 runs (168 atoms): 28 to 51 s each on one H200.", "HSE06 in our DFT code: both charges' relaxations, the points of both curves, and the searches for lower electronic states (168 atoms): 227 s on one H200.", "HSE06 relaxation of the perfect supercell, and band edges in the primitive cell, in our DFT code (168 atoms): 27 s on one H200.", "HSE06 electron–phonon couplings with the band edges in our DFT code (168 atoms): 89 s on one H200.", "DD-r²SCAN in our DFT code: both charges' relaxations, the points of both curves, and the searches for lower electronic states (168 atoms): 342 s on one H200.", "DD-r²SCAN relaxation of the perfect supercell, and band edges in the primitive cell, in our DFT code (168 atoms): 17 s on one H200.", "HISS in our DFT code: both charges' relaxations, the points of both curves, and the searches for lower electronic states (168 atoms): 342 s on one H200.", "HISS relaxation of the perfect supercell, and band edges in the primitive cell, in our DFT code (168 atoms): 37 s on one H200.", "r²SCAN in our DFT code: both charges' relaxations, the points of both curves, and the searches for lower electronic states (168 atoms): 837 s on 32 vCPUs (AMD EPYC).", "r²SCAN relaxation of the perfect supercell, and band edges in the primitive cell, in our DFT code (168 atoms): 12 s on 32 vCPUs (AMD EPYC)."]}